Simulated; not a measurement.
{"formula": "Cs3Mo2Cl9", "space_group": "P6_3/mmc", "property": "magnetic ground state among collinear orders", "method": {"name": "r²SCAN+U+rVV10 (U = 2.7 eV on Mo)", "program": "dft", "known_error": "On oxides and halides with a U in our tests, it told rightly whether a magnet has a net moment or is an antiferromagnet in 158 of 184, missed measured ordered moments by 0.3 μB on average, and gave an order to 10 of 11 that really have none. Its competing phases and elements may have used one too. Put on one zero, their energies agreed within 0.13 meV per atom in nine of ten, but about one magnetic run in fifty ended in another state."}, "notes": ["The moments are spins alone, and a site's is that within a sphere whose radius is about 0.4 of its atom's shortest bond. That holds only a third to three quarters of a 4d or 5d ion's spin."], "caution": "Some of these results are doubtful; see the notes after them.", "structure": {"cell": {"a": 7.224, "c": 18.09}, "sites": [["Cs", "2b", 0, 0, 0.25], ["Cs", "4f", "1/3", "2/3", 0.0744], ["Mo", "4f", "1/3", "2/3", 0.662], ["Cl", "6h", 0.5073, 0.0146, 0.25], ["Cl", "12k", 0.1724, 0.3448, 0.5891]], "relaxed_in": "r²SCAN+U+rVV10 (U = 2.7 eV on Mo)", "starting_structure": "a measured one from the Crystallography Open Database"}, "values": {"magnetic_order": "antiferromagnetic", "kind_of_order_is_decided_in_this_method": true, "net_moment_μB_per_formula_unit": 0.0, "site_moments_μB": {"Mo": [2.05, -2.05]}, "list_of_orders_from_another_structure_or_filling": [{"order": "the ground state's order (spins opposed in all of the Mo–Mo pairs at 3.18 Å and 2/3 at 7.19 Å)", "energy_meV_per_magnetic_atom": -77}, {"order": "spins opposed in all of the Mo–Mo pairs at 3.18 Å and 1/3 at 7.19 Å", "energy_meV_per_magnetic_atom": -77}, {"order": "spins opposed in all of the Mo–Mo pairs at 3.18 Å and all at 7.19 Å", "energy_meV_per_magnetic_atom": -77}, {"order": "spins opposed in all of the Mo–Mo pairs at 3.18 Å and none at 7.19 Å", "energy_meV_per_magnetic_atom": -76}, {"order": "parallel spins", "energy_meV_per_magnetic_atom": 0}]}, "ground_state": {"method": "r²SCAN+U+rVV10", "program": "dft", "energy_above_hull_meV_per_atom": 0}, "notes_on_the_results": {"notes": ["By their coarse meshes of k-points, the list's energies can be several meV off.", "The runs in the list of orders had another structure, spin state or filling of the orbitals than the ground state, so their energies don't measure the coupling of its spins.", "Spins are opposed in all of the Mo–Mo pairs at 3.18 Å. The spins form alternating (102) layers, 1.8 Å apart.", "This is the lowest state found from 18 collinear starts. The list's distances and energies, per Mo, are from rougher runs with fewer k-points, on one structure close to the final one. With the two compared states relaxed and with the full k-points, this state lies 50 meV per Mo below parallel spins. The list leaves out further states, from +761 up.", "Parallel spins gain 508 meV per Mo when they are relaxed from the opposed order's symmetrised structure and larger moments. That shifts atoms by up to 0.22 Å, and the gain includes any tilts or other moves that come with it. The comparison of the orders is with that state.", "The gap in r²SCAN+U+rVV10 may be too narrow, but a U on Mo or W can also open a gap in a crystal that is really a metal.", "A U works against bonds between atoms of Mo or W, and favours moments in their place: in our tests with r²SCAN, it removed the pairs of MoO₂'s measured structure, and took the real La₂Mo₂O₇ from 9 to 67 meV per atom above the hull. Here such atoms have moments and lie near enough to bond, so those moments, the structure and any gap may be false, and the crystal may seem more stable than it is."]}}